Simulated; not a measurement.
{"series": "on hydroxylated α-Al₂O₃(0001), with 15.3 bridging OH per nm²: TaCl₅ loses one Cl after another, the first as it arrives from the gas", "what_changes": "the number of ligands already lost", "about": "These values are gathered from the members' own records, and the series may have further members that aren't given here. A pair of members is compared in the methods that have both. The methods disagree on it if two put it in opposite orders, each by more than any stated margin, and it's otherwise too close to tell if one is within that margin. Signs are counted likewise. A percentage is null where the mean size is within the margin. Agreement between methods doesn't show that they're right.", "quantities": [{"quantity": "the barrier from the lowest earlier minimum on the surface to the saddle, in eV", "methods_and_checks": ["Plane-wave PAW DFT on slabs in the DFT code, with no zero-point terms. A learned potential proposed the structures, r²SCAN+rVV10 converged them, and any other method is a single point on those. This sort of step missed our check against measurements. Against 4 measured apparent activation energies, of silanes with silica's OH and of water with Al–CH₃, with zero-point terms added, r²SCAN+rVV10 was off by 0.27 eV on average (31% of their mean size), and too low in 2. On the same structures the error was 0.26 eV (30%) in HSE06-D3(BJ), 0.28 eV (33%) in rev-vdW-DF2, 0.48 eV (56%) in RPBE. Of 5 differences over 0.3 eV between those cases, r²SCAN+rVV10 had the right sign in 3, and was off by 0.45 eV (55%) on average. One reference was measured in supercritical CO₂, and one is our slope through two measured rates. No barrier of a metal precursor, or on a nitride, was checked. As a rough test of energies, one molecule's ligand exchanges in r²SCAN+rVV10 released this share of a whole cycle's measured heat, which includes the film's condensation: 72% for Al₂O₃. RPBE has no dispersion term, so can put a state that dispersion binds, as it does a large adsorbed molecule, far too high. The methods' agreement is therefore also counted without it."], "members": [{"member": "0", "note": "Its own record lists a doubt. Its largest rise ends at a product far above its lowest. Its barrier is out of a deeper well, in which a bond has already changed.", "r²SCAN+rVV10": 0.87, "HSE06-D3(BJ)": 0.87, "rev-vdW-DF2": 0.81, "RPBE": 0.6, "ωB97M-V": 0.92}, {"member": "1", "note": "Its own record lists a doubt. Its path starts with a bond already parted, so its barrier may be only a later part's.", "r²SCAN+rVV10": 0.62, "HSE06-D3(BJ)": 0.66, "rev-vdW-DF2": 0.58, "RPBE": 0.45, "ωB97M-V": 0.76}], "agreement": {"margin": 0.03, "all methods but RPBE": {"on_each_member's_sign": {"agree": 2, "disagree": 0}, "on_each_pair's_order": {"agree": 1, "disagree": 0}}, "all methods": {"on_each_member's_sign": {"agree": 2, "disagree": 0}, "on_each_pair's_order": {"agree": 1, "disagree": 0}}, "HSE06-D3(BJ) against r²SCAN+rVV10": {"on_each_member's_sign": {"agree": 2, "disagree": 0}, "on_each_pair's_order": {"agree": 1, "disagree": 0}, "mean_difference": 0.02, "mean_absolute_difference_as_percent_of_the_mean_size": 2.7, "mean_absolute_difference_in_changes_between_members_as_percent_of_their_mean_size": 16.0}, "rev-vdW-DF2 against r²SCAN+rVV10": {"on_each_member's_sign": {"agree": 2, "disagree": 0}, "on_each_pair's_order": {"agree": 1, "disagree": 0}, "mean_difference": -0.05, "mean_absolute_difference_as_percent_of_the_mean_size": 6.7, "mean_absolute_difference_in_changes_between_members_as_percent_of_their_mean_size": 8.0}, "ωB97M-V against r²SCAN+rVV10": {"on_each_member's_sign": {"agree": 2, "disagree": 0}, "on_each_pair's_order": {"agree": 1, "disagree": 0}, "mean_difference": 0.095, "mean_absolute_difference_as_percent_of_the_mean_size": 12.8, "mean_absolute_difference_in_changes_between_members_as_percent_of_their_mean_size": 36.0}, "RPBE against r²SCAN+rVV10": {"on_each_member's_sign": {"agree": 2, "disagree": 0}, "on_each_pair's_order": {"agree": 1, "disagree": 0}, "mean_difference": -0.22, "mean_absolute_difference_as_percent_of_the_mean_size": 29.5, "mean_absolute_difference_in_changes_between_members_as_percent_of_their_mean_size": 40.0}}}, {"quantity": "the largest rise on the whole way from the reactants to the products, any desorption included, in eV", "methods_and_checks": ["Plane-wave PAW DFT on slabs in the DFT code, with no zero-point terms. A learned potential proposed the structures, r²SCAN+rVV10 converged them, and any other method is a single point on those. This sort of step missed our check against measurements. Against 4 measured apparent activation energies, of silanes with silica's OH and of water with Al–CH₃, with zero-point terms added, r²SCAN+rVV10 was off by 0.27 eV on average (31% of their mean size), and too low in 2. On the same structures the error was 0.26 eV (30%) in HSE06-D3(BJ), 0.28 eV (33%) in rev-vdW-DF2, 0.48 eV (56%) in RPBE. Of 5 differences over 0.3 eV between those cases, r²SCAN+rVV10 had the right sign in 3, and was off by 0.45 eV (55%) on average. One reference was measured in supercritical CO₂, and one is our slope through two measured rates. No barrier of a metal precursor, or on a nitride, was checked. As a rough test of energies, one molecule's ligand exchanges in r²SCAN+rVV10 released this share of a whole cycle's measured heat, which includes the film's condensation: 72% for Al₂O₃. RPBE has no dispersion term, so can put a state that dispersion binds, as it does a large adsorbed molecule, far too high. The methods' agreement is therefore also counted without it."], "members": [{"member": "0", "note": "Its own record lists a doubt. Its largest rise ends at a product far above its lowest. Its barrier is out of a deeper well, in which a bond has already changed.", "r²SCAN+rVV10": 0.94, "HSE06-D3(BJ)": 0.9, "rev-vdW-DF2": 0.89, "RPBE": 0.6, "ωB97M-V": 0.92}, {"member": "1", "note": "Its own record lists a doubt. Its path starts with a bond already parted, so its barrier may be only a later part's.", "r²SCAN+rVV10": 0.78, "HSE06-D3(BJ)": 0.79, "rev-vdW-DF2": 0.69, "RPBE": 0.45, "ωB97M-V": 0.79}], "agreement": {"margin": 0.03, "all methods but RPBE": {"on_each_member's_sign": {"agree": 2, "disagree": 0}, "on_each_pair's_order": {"agree": 1, "disagree": 0}}, "all methods": {"on_each_member's_sign": {"agree": 2, "disagree": 0}, "on_each_pair's_order": {"agree": 1, "disagree": 0}}, "HSE06-D3(BJ) against r²SCAN+rVV10": {"on_each_member's_sign": {"agree": 2, "disagree": 0}, "on_each_pair's_order": {"agree": 1, "disagree": 0}, "mean_difference": -0.015, "mean_absolute_difference_as_percent_of_the_mean_size": 2.9, "mean_absolute_difference_in_changes_between_members_as_percent_of_their_mean_size": 31.2}, "rev-vdW-DF2 against r²SCAN+rVV10": {"on_each_member's_sign": {"agree": 2, "disagree": 0}, "on_each_pair's_order": {"agree": 1, "disagree": 0}, "mean_difference": -0.07, "mean_absolute_difference_as_percent_of_the_mean_size": 8.1, "mean_absolute_difference_in_changes_between_members_as_percent_of_their_mean_size": 25.0}, "ωB97M-V against r²SCAN+rVV10": {"on_each_member's_sign": {"agree": 2, "disagree": 0}, "on_each_pair's_order": {"agree": 1, "disagree": 0}, "mean_difference": -0.005, "mean_absolute_difference_as_percent_of_the_mean_size": 1.7, "mean_absolute_difference_in_changes_between_members_as_percent_of_their_mean_size": 18.7}, "RPBE against r²SCAN+rVV10": {"on_each_member's_sign": {"agree": 2, "disagree": 0}, "on_each_pair's_order": {"agree": 1, "disagree": 0}, "mean_difference": -0.335, "mean_absolute_difference_as_percent_of_the_mean_size": 39.0, "mean_absolute_difference_in_changes_between_members_as_percent_of_their_mean_size": 6.2}}}, {"quantity": "the reaction energy, in eV", "methods_and_checks": ["Plane-wave PAW DFT on slabs in the DFT code, with no zero-point terms. A learned potential proposed the structures, r²SCAN+rVV10 converged them, and any other method is a single point on those. This sort of step missed our check against measurements. Against 4 measured apparent activation energies, of silanes with silica's OH and of water with Al–CH₃, with zero-point terms added, r²SCAN+rVV10 was off by 0.27 eV on average (31% of their mean size), and too low in 2. On the same structures the error was 0.26 eV (30%) in HSE06-D3(BJ), 0.28 eV (33%) in rev-vdW-DF2, 0.48 eV (56%) in RPBE. Of 5 differences over 0.3 eV between those cases, r²SCAN+rVV10 had the right sign in 3, and was off by 0.45 eV (55%) on average. One reference was measured in supercritical CO₂, and one is our slope through two measured rates. No barrier of a metal precursor, or on a nitride, was checked. As a rough test of energies, one molecule's ligand exchanges in r²SCAN+rVV10 released this share of a whole cycle's measured heat, which includes the film's condensation: 72% for Al₂O₃. RPBE has no dispersion term, so can put a state that dispersion binds, as it does a large adsorbed molecule, far too high. The methods' agreement is therefore also counted without it."], "members": [{"member": "0", "note": "Its own record lists a doubt. Its largest rise ends at a product far above its lowest. Its barrier is out of a deeper well, in which a bond has already changed.", "r²SCAN+rVV10": -1.62, "HSE06-D3(BJ)": -1.97, "rev-vdW-DF2": -1.45, "RPBE": -0.07, "ωB97M-V": -1.88}, {"member": "1", "note": "Its own record lists a doubt. Its path starts with a bond already parted, so its barrier may be only a later part's.", "r²SCAN+rVV10": 0.39, "HSE06-D3(BJ)": 0.43, "rev-vdW-DF2": 0.31, "RPBE": -0.28, "ωB97M-V": 0.37}], "agreement": {"margin": 0.03, "all methods but RPBE": {"on_each_member's_sign": {"agree": 2, "disagree": 0}, "on_each_pair's_order": {"agree": 1, "disagree": 0}}, "all methods": {"on_each_member's_sign": {"agree": 1, "disagree": 1}, "on_each_pair's_order": {"agree": 0, "disagree": 1}}, "HSE06-D3(BJ) against r²SCAN+rVV10": {"on_each_member's_sign": {"agree": 2, "disagree": 0}, "on_each_pair's_order": {"agree": 1, "disagree": 0}, "mean_difference": -0.155, "mean_absolute_difference_as_percent_of_the_mean_size": 19.4, "mean_absolute_difference_in_changes_between_members_as_percent_of_their_mean_size": 19.4}, "rev-vdW-DF2 against r²SCAN+rVV10": {"on_each_member's_sign": {"agree": 2, "disagree": 0}, "on_each_pair's_order": {"agree": 1, "disagree": 0}, "mean_difference": 0.045, "mean_absolute_difference_as_percent_of_the_mean_size": 12.4, "mean_absolute_difference_in_changes_between_members_as_percent_of_their_mean_size": 12.4}, "ωB97M-V against r²SCAN+rVV10": {"on_each_member's_sign": {"agree": 2, "disagree": 0}, "on_each_pair's_order": {"agree": 1, "disagree": 0}, "mean_difference": -0.14, "mean_absolute_difference_as_percent_of_the_mean_size": 13.9, "mean_absolute_difference_in_changes_between_members_as_percent_of_their_mean_size": 11.9}, "RPBE against r²SCAN+rVV10": {"on_each_member's_sign": {"agree": 1, "disagree": 1}, "on_each_pair's_order": {"agree": 0, "disagree": 1}, "mean_difference": 0.44, "mean_absolute_difference_as_percent_of_the_mean_size": 110.4, "mean_absolute_difference_in_changes_between_members_as_percent_of_their_mean_size": 110.4}}}]}